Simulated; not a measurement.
{"material": "amorphous SiO₂/largely crystalline HfO₂ with an oxide layer of 75% B and 25% Hg", "family": "dipole layers between amorphous silica and largely crystalline hafnia", "design": {"dopant": "Hg", "codopant": "B", "share": 75}, "added_cations_1e14_per_cm2": {"B": 5.44, "Hg": 1.81}, "method": "Learned potentials made this structure. NEP89 quenched the two films, and PET-MAD relaxed them, and then, with every mass set to 25 u, melted the middle of the stack at 5000 K, held it at 3200 K for 4.5 ps, cooled it to 1400 K in 9 ps and then to 100 K, and relaxed it. r²SCAN at 500 eV (PAW, Γ point, dipole correction) then relaxed it for up to 12 steps, towards 0.12 eV/Å. Atoms tagged 0 stayed where the potentials put them, and those tagged 2 moved as one body. The undoped stacks' and crystalline oxides' values were calculated beforehand in the DFT code, with the same PAW files. A threshold shift is the vacuum step of a blank, which is the same stack with a layer of HfO₂, less this stack's.", "check_against_measurements": "This method missed its check: for six elements, differences between mean shifts were 0.32 V off, where 0.25 was allowed and predicting no change gives 0.44. That supports a large change's direction, and not its size. The other quantities are unchecked. No measured shift was compared for B. No measured shift was compared for Hg.", "limits": "There is no silicon channel, gate metal or fixed charge, and the layer was put at the interface by hand. The potentials have no explicit long-range electrostatics. PET-MAD's energies favour large dipoles more than r²SCAN's do, so it probably exaggerates differences between layers. The slab's free faces can set its gap. The melt's height is fixed by an assumed volume for each oxide, which the added thickness mostly repeats.", "note": "This is one small glass. Its step scatters from glass to glass by 0.6 to 1.2 V, depending on the layer, so only the mean of many is a prediction. A state's shares are as the DFT code divides it among the atoms, and another division would give other shares.", "zero_of_the_shifts": "The blank only adds HfO₂ to HfO₂, which should shift nothing, yet its vacuum step lies 0.26 ± 0.05 V from that of the stack with no layer, for an unknown cause. So the zero of these shifts is unsure by about that much, and those from the blank were mostly more negative than the measured ones.", "threshold_shift_of_all_cells_V": {"mean": -0.563, "standard_error": 0.1, "cells": 96, "mean_from_the_stack_with_no_layer": -0.303}, "left_out_of_the_mean_because": "the gap was under 0.2 eV", "r2SCAN": {"vacuum_step_hafnia_less_silica_eV": -0.873, "slab_gap_eV": 0.021, "highest_filled_state_shares": {"O": 0.34, "Si": 0.01, "Hf": 0.0, "B": 0.01, "Hg": 0.64}, "lowest_empty_state_shares": {"O": 0.94, "Si": 0.0, "Hf": 0.04, "B": 0.01, "Hg": 0.02}, "threshold_shift_V": -1.051, "largest_force_left_eV_per_angstrom": 0.115, "dopants": {"B": {"effective_coordination_number": 2.97, "oxygen_bond_angstrom": 1.366, "share_of_its_oxygens_on_Si": 0.31, "share_of_its_oxygens_on_Hf": 0.5}, "Hg": {"effective_coordination_number": 5.97, "oxygen_bond_angstrom": 2.656, "share_of_its_oxygens_on_Si": 0.93, "share_of_its_oxygens_on_Hf": 0.07}}, "Si_O_Si_bridges": 44, "oxygens_on_one_Si": 8, "O_O_bonds": 0}, "structure_from_the_learned_potentials": {"cell_angstrom": [10.5, 10.5, 29.0], "elements": "O O O O O Si O Si O O O O Si O Si O Si O Si O O O O Si O Si Si Si O Si O O O Si O Si Si O Si Si O O Si O O Si O Si O O O O O O O Si Si O O O O Si O O O O O O Si O O Si O O O O Hf O Hf Hf Hf Hf O O O O O O O Hf O O O O O O Hf O Hf Hf O O O O O O Hf O O O O Hf O Hf O O O Hf O Hf O O O O Hf O O O O O Hf Hf Hf O O Hf Hf O O Hf O Hf Hf Hf O B O O B O O B O Hg B O O Hg B O O O B", "tags": "1110100010101001100111111110100100011111110100100011001110100000010000101121112222212122212111212212111121221121212122222211221222121111121121121111111111111111111", "positions_angstrom": [[4.197, 1.354, 10.84], [2.341, 7.73, 9.99], [5.996, 5.894, 11.291], [7.817, 4.798, 8.116], [9.954, 4.049, 12.339], [1.522, 1.25, 6.365], [5.402, 3.393, 7.859], [4.64, 0.647, 6.496], [6.498, 0.19, 12.718], [2.52, 8.545, 5.545], [4.16, 4.549, 9.916], [1.077, 5.396, 6.846], [4.513, 0.321, 9.596], [9.558, 6.74, 8.077], [8.636, 4.002, 6.96], [9.689, 0.802, 9.357], [2.086, 7.128, 11.476], [3.071, 0.876, 6.251], [10.462, 2.067, 8.719], [4.882, 5.46, 14.446], [1.89, 8.26, 12.6], [7.713, 6.932, 9.791], [1.994, 0.278, 11.955], [9.833, 5.476, 11.617], [9.854, 1.51, 11.89], [1.055, 9.645, 12.638], [6.683, 9.758, 11.414], [1.106, 8.886, 6.263], [8.561, 6.298, 12.191], [4.436, 5.568, 5.864], [0.708, 10.421, 5.802], [0.521, 2.89, 10.02], [4.964, 9.688, 5.863], [10.241, 6.297, 6.658], [1.336, 2.779, 5.76], [0.636, 10.012, 15.811], [4.555, 5.217, 11.34], [9.817, 9.322, 16.407], [3.492, 0.792, 12.234], [9.512, 0.269, 10.884], [3.392, 6.243, 11.788], [9.496, 5.036, 10.095], [2.011, 4.146, 6.392], [10.341, 9.53, 11.538], [1.316, 8.785, 7.889], [4.153, 4.334, 8.344], [1.712, 2.946, 12.309], [5.995, 3.208, 6.335], [0.04, 7.7, 5.88], [4.352, 5.691, 7.485], [0.737, 6.245, 11.57], [0.632, 9.999, 14.148], [7.597, 3.036, 6.229], [9.241, 5.176, 5.99], [3.038, 10.19, 9.404], [0.269, 2.823, 11.636], [7.272, 6.848, 11.352], [9.753, 3.099, 7.701], [6.822, 8.249, 11.955], [5.626, 4.54, 5.47], [3.855, 8.33, 7.784], [4.02, 8.399, 6.154], [4.667, 7.1, 5.418], [5.421, 1.825, 5.731], [1.115, 1.322, 7.91], [5.571, 9.778, 10.226], [2.792, 3.655, 7.745], [5.012, 0.698, 8.081], [2.661, 8.774, 8.806], [3.067, 4.83, 5.35], [3.45, 1.888, 13.425], [8.626, 5.834, 9.046], [3.802, 5.931, 18.156], [5.718, 0.365, 20.037], [2.195, 2.023, 23.648], [1.982, 3.445, 18.818], [2.512, 7.41, 17.466], [4.177, 8.461, 17.854], [7.445, 8.421, 23.222], [2.193, 5.834, 22.126], [0.444, 8.422, 23.224], [0.445, 3.17, 23.224], [7.445, 6.948, 21.834], [2.19, 8.407, 19.373], [0.444, 9.672, 21.639], [7.623, 6.039, 18.224], [0.445, 1.699, 21.834], [5.696, 7.276, 23.648], [0.445, 4.422, 21.641], [7.064, 4.224, 19.035], [9.192, 9.715, 23.595], [5.604, 6.765, 16.232], [9.023, 3.179, 19.807], [9.22, 6.51, 15.768], [9.194, 2.023, 23.647], [5.114, 3.229, 19.075], [3.945, 8.42, 23.225], [7.444, 1.698, 21.833], [1.506, 2.847, 16.779], [5.694, 5.834, 22.126], [5.7, 9.972, 14.847], [2.436, 0.502, 20.093], [4.252, 0.51, 17.802], [8.031, 3.604, 15.199], [2.194, 7.274, 23.65], [9.194, 8.6, 19.315], [5.693, 0.585, 22.123], [9.194, 7.274, 23.649], [5.78, 8.332, 19.844], [5.651, 5.544, 19.906], [3.942, 4.42, 21.642], [0.382, 7.746, 19.836], [7.444, 9.671, 21.638], [9.567, 4.616, 15.816], [3.942, 9.67, 21.64], [3.437, 2.989, 16.591], [2.192, 9.716, 23.598], [2.194, 0.585, 22.124], [0.445, 6.949, 21.835], [9.194, 0.586, 22.122], [5.694, 2.025, 23.648], [5.694, 4.466, 23.6], [6.54, 3.953, 17.058], [10.239, 3.986, 17.585], [7.444, 3.17, 23.224], [3.944, 1.698, 21.835], [0.722, 3.785, 15.232], [3.944, 6.947, 21.838], [7.442, 4.421, 21.641], [2.191, 4.465, 23.601], [7.268, 9.629, 19.506], [9.195, 5.835, 22.125], [5.759, 7.063, 18.231], [9.652, 5.944, 20.03], [8.832, 0.723, 19.93], [0.245, 4.341, 19.543], [3.656, 4.527, 19.497], [9.194, 4.464, 23.597], [1.914, 5.693, 20.076], [3.895, 9.852, 19.457], [5.695, 9.716, 23.597], [5.066, 2.197, 17.307], [8.954, 7.746, 17.292], [3.944, 3.17, 23.225], [0.462, 7.061, 17.916], [5.506, 10.252, 13.574], [2.944, 4.098, 14.029], [7.406, 2.101, 18.593], [6.926, 3.257, 15.895], [7.169, 8.663, 17.693], [8.016, 10.269, 10.731], [4.569, 6.339, 15.493], [3.278, 6.763, 15.692], [3.928, 9.606, 15.738], [8.453, 1.936, 19.43], [4.277, 10.048, 12.915], [0.893, 1.032, 16.332], [7.024, 2.82, 10.71], [4.18, 4.576, 13.738], [1.927, 9.114, 16.305], [6.155, 2.184, 15.624], [4.68, 4.117, 12.502], [2.66, 2.994, 13.28]]}, "structure_after_r2SCAN": {"cell_angstrom": [10.5, 10.5, 29.0], "elements": "O O O O O Si O Si O O O O Si O Si O Si O Si O O O O Si O Si Si Si O Si O O O Si O Si Si O Si Si O O Si O O Si O Si O O O O O O O Si Si O O O O Si O O O O O O Si O O Si O O O O Hf O Hf Hf Hf Hf O O O O O O O Hf O O O O O O Hf O Hf Hf O O O O O O Hf O O O O Hf O Hf O O O Hf O Hf O O O O Hf O O O O O Hf Hf Hf O O Hf Hf O O Hf O Hf Hf Hf O B O O B O O B O Hg B O O Hg B O O O B", "tags": "1110100010101001100111111110100100011111110100100011001110100000010000101121112222212122212111212212111121221121212122222211221222121111121121121111111111111111111", "positions_angstrom": [[4.149, 1.354, 10.851], [2.359, 7.715, 9.984], [6.036, 5.818, 11.365], [7.817, 4.798, 8.116], [9.938, 4.042, 12.358], [1.522, 1.25, 6.365], [5.402, 3.393, 7.859], [4.64, 0.647, 6.496], [6.421, 0.095, 12.82], [2.52, 8.545, 5.545], [4.162, 4.575, 9.91], [1.077, 5.396, 6.846], [4.501, 0.33, 9.596], [9.558, 6.74, 8.077], [8.636, 4.002, 6.96], [9.666, 0.814, 9.37], [2.107, 7.104, 11.458], [3.071, 0.876, 6.251], [10.462, 2.067, 8.719], [4.919, 5.369, 14.358], [1.868, 8.229, 12.58], [7.694, 6.912, 9.799], [1.91, 0.271, 11.988], [9.852, 5.468, 11.611], [9.849, 1.504, 11.913], [0.999, 9.589, 12.627], [6.652, 9.752, 11.456], [1.106, 8.886, 6.263], [8.595, 6.314, 12.19], [4.436, 5.568, 5.864], [0.708, 10.421, 5.802], [0.516, 2.88, 10.033], [4.964, 9.688, 5.863], [10.241, 6.297, 6.658], [1.336, 2.779, 5.76], [0.52, 9.671, 15.801], [4.561, 5.205, 11.338], [9.696, 8.944, 16.349], [3.422, 0.767, 12.224], [9.493, 0.277, 10.893], [3.438, 6.264, 11.801], [9.487, 5.028, 10.1], [2.011, 4.146, 6.392], [10.298, 9.504, 11.513], [1.316, 8.785, 7.889], [4.153, 4.334, 8.344], [1.699, 2.95, 12.328], [5.995, 3.208, 6.335], [0.04, 7.7, 5.88], [4.352, 5.691, 7.485], [0.782, 6.182, 11.542], [0.532, 9.834, 14.152], [7.597, 3.036, 6.229], [9.241, 5.176, 5.99], [3.03, 10.187, 9.419], [0.268, 2.813, 11.646], [7.28, 6.823, 11.362], [9.753, 3.099, 7.701], [6.805, 8.227, 11.936], [5.626, 4.54, 5.47], [3.855, 8.33, 7.784], [4.02, 8.399, 6.154], [4.667, 7.1, 5.418], [5.421, 1.825, 5.731], [1.115, 1.322, 7.91], [5.562, 9.808, 10.255], [2.792, 3.655, 7.745], [5.012, 0.698, 8.081], [2.661, 8.774, 8.806], [3.067, 4.83, 5.35], [3.405, 1.832, 13.447], [8.626, 5.834, 9.046], [3.663, 5.565, 18.159], [5.574, -0.043, 20.033], [2.017, 1.594, 23.664], [1.874, 3.01, 18.926], [2.405, 7.047, 17.461], [4.063, 8.096, 17.836], [7.266, 7.991, 23.237], [2.015, 5.405, 22.142], [0.266, 7.992, 23.24], [0.267, 2.741, 23.239], [7.267, 6.518, 21.849], [2.075, 8.038, 19.396], [0.266, 9.243, 21.655], [7.461, 5.619, 18.303], [0.267, 1.27, 21.849], [5.517, 6.846, 23.663], [0.267, 3.993, 21.656], [6.926, 3.822, 19.158], [9.014, 9.285, 23.61], [5.52, 6.477, 16.288], [8.84, 2.761, 19.73], [9.182, 6.071, 15.821], [9.015, 1.594, 23.663], [4.996, 2.867, 19.142], [3.767, 7.991, 23.24], [7.265, 1.268, 21.849], [1.502, 2.415, 16.871], [5.516, 5.405, 22.141], [5.49, 9.76, 14.858], [2.234, 0.048, 20.047], [4.018, 0.131, 17.868], [8.051, 3.146, 15.29], [2.016, 6.844, 23.665], [9.076, 8.185, 19.337], [5.515, 0.156, 22.139], [9.016, 6.844, 23.664], [5.6, 7.956, 19.86], [5.481, 5.17, 19.946], [3.764, 3.991, 21.658], [0.258, 7.334, 19.868], [7.266, 9.242, 21.653], [9.623, 4.187, 15.757], [3.764, 9.241, 21.656], [3.436, 2.601, 16.702], [2.014, 9.286, 23.613], [2.015, 0.156, 22.14], [0.266, 6.519, 21.85], [9.016, 0.156, 22.138], [5.516, 1.595, 23.664], [5.515, 4.037, 23.615], [6.551, 3.6, 17.126], [10.233, 3.626, 17.558], [7.266, 2.74, 23.24], [3.766, 1.269, 21.85], [0.796, 3.296, 15.254], [3.766, 6.518, 21.853], [7.264, 3.992, 21.656], [2.013, 4.036, 23.616], [7.17, 9.214, 19.539], [9.016, 5.405, 22.14], [5.622, 6.671, 18.296], [9.491, 5.513, 20.021], [8.67, 0.309, 19.919], [0.1, 3.916, 19.558], [3.508, 4.163, 19.518], [9.016, 4.034, 23.613], [1.739, 5.32, 20.067], [3.819, 9.381, 19.464], [5.516, 9.286, 23.612], [5.029, 1.734, 17.456], [8.891, 7.375, 17.275], [3.766, 2.74, 23.24], [0.36, 6.721, 17.92], [5.372, 10.127, 13.589], [2.946, 4.049, 14.066], [7.174, 1.632, 18.606], [6.945, 2.848, 16.009], [7.074, 8.246, 17.744], [7.971, 10.35, 10.824], [4.523, 6.1, 15.474], [3.22, 6.458, 15.674], [3.701, 9.297, 15.625], [8.259, 1.505, 19.407], [4.182, 9.987, 12.867], [0.821, 0.617, 16.467], [7.012, 2.813, 11.344], [4.166, 4.492, 13.691], [1.796, 8.705, 16.231], [6.148, 1.78, 15.78], [4.6, 4.03, 12.439], [2.618, 2.947, 13.326]]}, "run_times": ["melt and quench of 2 cells with the learned potential PET-MAD, 64 runs (163 atoms): 2,008 to 6,392 s each on 4 vCPUs (AMD EPYC, Intel Xeon).", "r²SCAN relaxation, 120 runs (163 atoms): 135 to 1,587 s each on 16 vCPUs (AMD EPYC, Intel Xeon).", "HSE06 single point, 3 runs (163 atoms): 745 to 1,022 s each on 16 vCPUs (Intel Xeon)."]}